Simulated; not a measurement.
{"formula": "Sc2FeSnSi", "space_group": "C2/m", "property": "plasma frequency and Fermi velocity", "method": {"name": "r²SCAN", "program": "The DFT code and BoltzTraP2 26.3.1", "known_error": "In our tests on 28 metals, its plasma frequencies missed the measured ones by 13% in the median and were mostly too high, most of all in the magnets Fe and FeSn, at 1.7 and 2.6 times the measured."}, "notes": ["BoltzTraP2 interpolated the bands from 2270 irreducible k-points. The sums over the Fermi surface are at 300 K, without spin–orbit coupling, averaged over magnetic domains. The plasma frequency is Drude's, unscreened. All electrons are taken to have one mean free path λ, which isn't calculated. Correlations that make electrons heavier are left out.", "These are the figures of the magnetic order that is given, and can change much with that order.", "The remaining notes are on the crystal's structure and ground state.", "r²SCAN puts the magnetic metals Cr, Fe and Co too low in energy beside many of their compounds, so one that has been made can seem unstable, most of all where that element is among its competing phases.", "r²SCAN can give a metal moments that are too large, or that the real one lacks, and can choose the wrong order."], "caution": "The crystal's structure or ground state is in some doubt; see the notes after the results.", "structure": {"cell": {"a": 10.297, "b": 4.08, "c": 10.082, "beta": 118.45}, "sites": [["Sc", "4i", 0.0022, 0, 0.3457], ["Sc", "4i", 0.1873, 0, 0.1283], ["Fe", "4i", 0.2667, 0, 0.6187], ["Sn", "4i", 0.473, 0, 0.1274], ["Si", "4i", 0.3564, 0, 0.4369]], "relaxed_in": "r²SCAN", "starting_structure": "a calculated one from the Open Quantum Materials Database"}, "values": {"plasma_frequency_eV": 1.3, "rms_fermi_velocity_1e5_m_per_s": 1.56, "resistivity_times_mean_free_path_1e-16_ohm_m2": 49.1, "lowest_plasma_frequency_eV": 1.27, "highest_plasma_frequency_eV": 1.35, "resistivity_times_mean_free_path_along_best_axis_1e-16_ohm_m2": 45.9, "resistivity_times_mean_free_path_along_worst_axis_1e-16_ohm_m2": 51.5}, "ground_state": {"method": "r²SCAN", "program": "dft", "energy_above_hull_meV_per_atom": 54, "magnetic_order": "antiferromagnetic"}, "notes_on_the_results": {"notes": ["The plasma frequency is 1.35 eV at 8° from [101], 1.28 at 10° from [10−1] and 1.27 along b, with a root mean square of 1.30. On their own k-mesh, these sums have 0.49 states per eV and atom at the Fermi level.", "The resistivity times λ is 45.9 × 10⁻¹⁶ Ω m² at 12° from the normal to the ab plane, 50.3 at 12° from a and 51.5 along b, with a harmonic mean of 49.1.", "The remaining notes are on the crystal's structure and ground state.", "In its magnetic order, a distortion strains the crystal by up to 0.4% and shifts atoms by up to 0.03 Å, which is averaged out in the structure that is given."]}, "run_times": {"this_property": ["r²SCAN single point with band energies, 12 runs (20 atoms, 270 k-points, spin-polarised): from 97 s (bands at 109 k-points) to 2.6 min (bands at 454 k-points) on 16 vCPUs (AMD EPYC), summing to 26 min.", "BoltzTraP2, band interpolation and Boltzmann transport, 4 runs (20 atoms, 18 bands): from 4 s (109 irreducible k-points) to 22 s (2,270 irreducible k-points) on 4 vCPUs (Intel Xeon), summing to 36 s.", "Together these used 7.0 vCPU-hours."]}}